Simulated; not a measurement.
{"formula": "C8H6Cl2Cu2N4", "space_group": "P2_1/c", "property": "effective masses", "method": {"name": "r²SCAN+rVV10 without spin–orbit coupling or phonons, as the bare bands' conductivity masses, averaged over each edge's carriers at 300 K", "program": "The DFT code and BoltzTraP2 26.3.1"}, "notes": ["The layers lie in the bc plane.", "A carrier's mass is the harmonic mean over directions.", "The distance to the next band is the least at one k-point, among the states within 0.1 eV of the edge.", "Coordinates of k are in the reciprocal axes of the conventional cell.", "The remaining notes are on the crystal's structure and ground state.", "r²SCAN binds monovalent Cu in halides too weakly against divalent Cu and the metal, by 0.3 to 0.5 eV for each Cu atom in our tests against measurement. So it makes the real CuCl, CuBr and CuI unstable, and halides with less Cu too stable.", "r²SCAN+rVV10 puts Cu's and Ag's filled d levels too high, so such a compound's gap is typically 0.6 to 1.1 eV too narrow, and can close."], "caution": "Some of these results are doubtful; see the notes after them.", "structure": {"cell": {"a": 6.293, "b": 13.279, "c": 6.542, "beta": 114.44}, "sites": [["Cu", "4e", 0.0338, 0.2291, 0.218], ["C", "4e", 0.1991, 0.5452, 0.254], ["C", "4e", 0.3076, 0.6148, 0.9293], ["C", "4e", 0.3472, 0.0124, 0.6949], ["C", "4e", 0.415, 0.5249, 0.0317], ["N", "4e", 0.1095, 0.6334, 0.1572], ["N", "4e", 0.1573, 0.6654, 0.9852], ["H", "4e", 0.1472, 0.5206, 0.3847], ["H", "4e", 0.3411, 0.6498, 0.7958], ["H", "4e", 0.4053, 0.0839, 0.779], ["Cl", "4e", 0.2762, 0.1838, 0.0522]], "relaxed_in": "r²SCAN+rVV10", "starting_structure": "a measured one from the Crystallography Open Database"}, "values": {"electron_mass_mₑ": 3.6, "electron_masses_by_direction_mₑ": {"at 18° from c": 1.9, "at 18° from the normal to the bc plane": 4.4, "along b": 12}, "electron_mass_within_layers_mₑ": 3.4, "electron_density_of_states_mass_mₑ": 5.6, "effective_density_of_conduction_states_at_300_K_per_cm3": 3.4e+20, "conduction_bottom_at": "near k = (0.09, 0, 0.45)", "distance_to_the_next_conduction_band_eV": 0.0, "hole_mass_mₑ": 14, "hole_masses_by_direction_mₑ": {"along b": 10, "along c": 13, "normal to the bc plane": 30}, "hole_mass_within_layers_mₑ": 11, "hole_density_of_states_mass_mₑ": 17, "effective_density_of_valence_states_at_300_K_per_cm3": 1.7e+21, "valence_top_at": "near k = (0.4, 0.17, 0.17)", "distance_to_the_next_valence_band_eV": 0.0}, "ground_state": {"method": "r²SCAN+rVV10", "program": "dft", "energy_above_hull_meV_per_atom": 297, "magnetic_order": "none"}, "notes_on_the_results": {"notes": ["HSE06 puts the valence top at zone-boundary point k = (0.5, 0, 0), so the holes' masses may differ from these.", "The gap of these bands, 0.83 eV, is well under HSE06's with spin–orbit coupling, 1.68, so their edges may be other states than the real ones, or have other shapes.", "The remaining notes are on the crystal's structure and ground state.", "Its volume ends 5% smaller than in the measured structure from which it began. The calculation leaves out thermal and zero-point expansion."], "on_the_method": {"known_error": "We have no test on bands as narrow as its electrons' and holes', whose masses depend strongly on the functional, and whose real carriers often hop as small polarons."}}, "run_times": {"this_property": ["r²SCAN+rVV10 single point with band energies, 7 runs (44 atoms, 48 k-points): from 11 s (bands at 2 k-points) to 58 s (bands at 320 k-points) on 16 vCPUs (AMD EPYC), summing to 3.7 min.", "BoltzTraP2, band interpolation and Boltzmann transport (44 atoms, 12 bands, 453 irreducible k-points): 21 s on 4 vCPUs (AMD EPYC).", "Together these used 60 vCPU-minutes."]}}